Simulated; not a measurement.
{"formula": "EuTaO4", "space_group": "C2/c", "property": "dielectric response", "method": {"name": "r²SCAN finite displacements for the vibrations and the Born charges, by forces and Berry phases, and HSE06 perturbation theory for the electronic permittivity, at 0 K, in its magnetic order", "program": "dft", "known_error": "In our tests of this method on magnetic insulators in which HSE06 gave a value, most of them with a U, the electronic permittivity was typically 5% from the measured one (12 crystals, whose mean errors reached 10%), and the static one typically 7% (15, many measured at room temperature, whose mean errors reached 21%)."}, "notes": ["Perturbation theory here doesn't take r²SCAN with spin, so the electronic permittivity is HSE06's, on the same structure. In our tests HSE06's electronic permittivity was 5% below the measured one in MnO, but 20 and 51% above it in two compounds of Eu.", "The indices and the reflectance, at normal incidence, hold well below the gap and above the vibrations, and the polarisability is by Clausius and Mossotti's relation. A single permittivity is a mean over directions, and the single index and the reflectance follow from the mean electronic permittivity. The principal indices are listed lowest first, and the birefringence is their spread.", "Tensors have x along a and y in the plane of a and b, and a Born tensor is that of the atom at its site's listed position, with a row for each direction of the field. An element's sites are numbered in the structure's order.", "The listed frequencies are harmonic, at Γ and transverse, with each degenerate set given once. Stability away from Γ wasn't calculated.", "The values leave out spin–orbit coupling.", "The remaining notes are on the crystal's structure and ground state.", "r²SCAN puts Eu's filled 4f levels too high, which narrows the gap of a compound of divalent Eu or closes it, and its volume can be 5% too small. It also binds trivalent Eu too weakly, by about 0.6 eV for each Eu atom beyond its usual error, in our test against measurement.", "Beside the open 4f shell of trivalent Ce, Eu or Yb, the gap in r²SCAN usually opens at the 4f levels, and was 4 to 8 times too narrow in our tests on five oxides.", "r²SCAN can choose the wrong magnetic order, or give one to a crystal that really has none."], "caution": "Some of these results are doubtful; see the notes after them.", "structure": {"cell": {"a": 7.081, "b": 11.075, "c": 5.104, "beta": 130.32}, "sites": [["Eu", "4e", 0, 0.131, 0.25], ["Ta", "4e", 0, 0.6011, 0.25], ["O", "8f", 0.1551, 0.2904, 0.6639], ["O", "8f", 0.2373, 0.4695, 0.2049]], "relaxed_in": "r²SCAN", "starting_structure": "a calculated one from the Materials Project"}, "values": {"static_permittivity": 18.8, "electronic_permittivity": 4.23, "ionic_permittivity": 14.6, "refractive_index": 2.06, "principal_refractive_indices": [2.019, 2.033, 2.119], "birefringence": 0.1, "reflectance_below_the_gap": 0.12, "electronic_polarisability_Å3_per_formula_unit": 9.45, "static_permittivity_tensor": [[24.8, 0, -6.1], [0, 14.2, 0], [-6.1, 0, 17.5]], "electronic_permittivity_tensor": [[4.39, 0, -0.18], [0, 4.13, 0], [-0.18, 0, 4.18]], "born_charges_e": [{"site": "Eu", "mean": 4.27, "tensor": [[4.52, 0, 0.16], [0, 4.12, 0], [0.43, 0, 4.17]]}, {"site": "Ta", "mean": 5.89, "tensor": [[6.33, 0, -0.77], [0, 5.64, 0], [-1.24, 0, 5.71]]}, {"site": "O1", "mean": -2.56, "tensor": [[-3.48, 1.11, 0.37], [1.02, -2.7, -0.63], [0.43, -0.54, -1.5]]}, {"site": "O2", "mean": -2.52, "tensor": [[-1.94, 0.08, -0.07], [0.07, -2.18, -0.66], [-0.03, -0.68, -3.44]]}], "infrared_active_frequencies_cm-1": [137, 156, 168, 180, 191, 252, 280, 326, 381, 423, 522, 525, 614, 632, 793], "permittivity_that_each_adds": [0.36, 1.8, 2.57, 2.96, 0.8, 1.56, 0.26, 0.76, 0.41, 0.68, 0.05, 1.19, 0.39, 0.76, 0.04], "other_optical_frequencies_cm-1": [108, 111, 132, 164, 178, 188, 237, 313, 319, 339, 351, 416, 431, 467, 635, 644, 668, 802], "highest_polar_longitudinal_frequency_cm-1": 831}, "ground_state": {"method": "r²SCAN", "program": "dft", "energy_above_hull_meV_per_atom": 0, "magnetic_order": "ferromagnetic", "kind_of_order_is_decided_in_this_method": false}, "notes_on_the_results": {"notes": ["Of the 14.6 that the ions add to the mean permittivity, 2.96 comes from the vibration at 180 cm⁻¹ (kinetic energy 80% O and 20% Eu), 2.57 from that at 168 cm⁻¹ (49% Eu, 27% Ta and 24% O) and 1.80 from that at 156 cm⁻¹ (46% O, 37% Ta and 17% Eu). The lowest vibration that adds 0.1 or more is at 137 cm⁻¹ (56% Eu and 39% Ta), and adds 0.36. The polar vibrations' mean frequency, weighted by what each adds and taken over inverse squares, is 205 cm⁻¹.", "The lowest optical vibration's kinetic energy is 59% Ta, 31% Eu and 10% O, and the highest one's 98% O.", "Where the gap without exact exchange is narrow or closed, as it is here, HSE06's electronic permittivity can be far off.", "The structure's symmetry forbids piezoelectricity.", "For comparison, the crystal was relaxed again and calculated wholly in PBEsol, with a U of 8.8 eV on Eu. Its volume there is 1.2% smaller. Its gap on the k-mesh is then 2.84 eV. That gives a mean electronic permittivity of 4.80 and a static one of 19.3, with the lowest vibration at 108 cm⁻¹. That relaxation, and any run in PBEsol with phonons or Berry phases, count in this record's times, but not in its values.", "The remaining notes are on the crystal's structure and ground state.", "Its Eu has a moment of about 6 μB, which marks it as trivalent, or nearly so. The real trivalent ion has no moment in its ground state, since its orbital moment, which is left out here, cancels its spin. r²SCAN also puts its one empty majority-spin 4f level at or just above the Fermi level, which closes any real gap or makes it far too narrow.", "The magnetic order is undecided, since the lowest states are too close to rank with confidence.", "The gap depends on the order: in r²SCAN and on the same k-points, another state, with opposed spins and no net moment, has a gap that is 0.23 eV wider."]}, "run_times": {"this_property": ["r²SCAN finite-difference Γ-point phonons with their ground state (12 atoms, 288 k-points, spin-polarised): 6.3 min on 16 vCPUs (AMD EPYC).", "r²SCAN single point with Berry-phase polarisation, 19 runs (12 atoms, 8×8×8 k-mesh, spin-polarised): 26 to 77 s each on 16 vCPUs, summing to 19 min.", "HSE06 single point (12 atoms, 48 k-points, spin-polarised): 33 s on 16 vCPUs (AMD EPYC).", "HSE06 DFPT permittivity and Born charges with their ground state (12 atoms, 48 k-points, further k-points of its own for the field's response, spin-polarised): 3.3 min on 32 vCPUs (AMD EPYC).", "PBEsol+U single point, 4 runs (12 atoms, spin-polarised): from 8 s (36 k-points, light settings) to 12 s (60 k-points) on 4 vCPUs (AMD EPYC), summing to 41 s.", "PBEsol+U single point (12 atoms, 288 k-points, spin-polarised): 14 s on 16 vCPUs (AMD EPYC).", "PBEsol+U search for the lowest filling of the orbitals, 2 runs (12 atoms, 16 k-points, spin-polarised, light settings): 6 to 51 s each on 4 vCPUs (AMD EPYC).", "PBEsol+U relaxation (12 atoms, 60 k-points, spin-polarised, 7 steps): 29 s on 4 vCPUs (AMD EPYC).", "PBEsol+U single point with band energies, 2 runs (12 atoms, 288 k-points, spin-polarised): 12 s (bands at 20 k-points) and 15 s (bands at 110 k-points) on 16 vCPUs (AMD EPYC).", "PBEsol+U DFPT Γ-point phonons, permittivity and Born charges with their ground state (12 atoms, 96 k-points, 192-point k-mesh for the field's response in a reduced basis, 320-point k-mesh for the sum of the electric susceptibility, spin-polarised): 8.4 min on 16 vCPUs (AMD EPYC).", "Together these used 11 vCPU-hours."]}}